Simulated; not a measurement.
{"formula": "MnPd3Ag", "space_group": "P2_1/m", "property": "electric field gradients and quadrupole couplings", "method": {"name": "r²SCAN", "program": "our DFT code", "known_error": "In our tests on 74 crystals, none a known magnet or with a U, 83 quadrupole couplings lay typically 10% from the measured ones, but small ones can be far off, and in four salts with nearly degenerate d orbitals Fe's Mössbauer splittings were mostly 1.6 to 3 times too large."}, "notes": ["The gradients are for atoms at rest. Vzz is the tensor's principal value of largest size. A coupling is the size of eQVzz/h, for the isotope's tabulated quadrupole moment Q (Stone, IAEA, INDC(NDS)-0833, 2021). A site's number counts its element's sites in the structure's order.", "The gradients are those of the magnetic state, whose order, uneven filling of the orbitals or slight distortion can give a site a gradient or an asymmetry that the structure's symmetry forbids. Where it makes a site's atoms differ, the largest is given. An NQR line leaves out the hyperfine field of that order, which would split it.", "The remaining notes are on the crystal's structure and ground state.", "A non-collinear magnetic order, of which none was calculated, may be lower.", "r²SCAN can give a metal moments that are too large, or that the real one lacks, and can choose the wrong order."], "caution": "Some of these results are doubtful; see the notes after them.", "structure": {"cell": {"a": 4.853, "b": 4.542, "c": 7.39, "beta": 109.11}, "sites": [["Mn", "2e", 0.2378, 0.25, 0.3074], ["Pd", "2e", 0.0299, 0.25, 0.8991], ["Pd", "2e", 0.4338, 0.25, 0.695], ["Pd", "2e", 0.8347, 0.25, 0.4986], ["Ag", "2e", 0.634, 0.25, 0.1007]], "relaxed_in": "r²SCAN", "starting_structure": "a calculated one from the Alexandria database"}, "values": {"sites": {"Mn": {"Vzz_1e21_V_per_m2": 0.75, "asymmetry": 0.36, "Vzz_axis": "along a", "isotope": "55Mn", "quadrupole_coupling_size_MHz": 5.98, "highest_NQR_line_MHz": 1.75}, "Pd1": {"Vzz_1e21_V_per_m2": -0.67, "asymmetry": 0.98, "isotope": "105Pd", "quadrupole_coupling_size_MHz": 10.6, "highest_NQR_line_MHz": 2.82}, "Pd2": {"Vzz_1e21_V_per_m2": 0.77, "asymmetry": 0.95, "isotope": "105Pd", "quadrupole_coupling_size_MHz": 12.4, "highest_NQR_line_MHz": 3.29}, "Pd3": {"Vzz_1e21_V_per_m2": 1.75, "asymmetry": 0.36, "isotope": "105Pd", "quadrupole_coupling_size_MHz": 28.0, "highest_NQR_line_MHz": 8.2}, "Ag": {"Vzz_1e21_V_per_m2": 2.08, "asymmetry": 0.2}}}, "ground_state": {"method": "r²SCAN", "program": "our DFT code", "energy_above_hull_meV_per_atom": 43, "magnetic_order": "antiferromagnetic"}, "notes_on_the_results": {"notes": ["At Mn, a coarser mesh of k-points changes the gradient by 5%.", "By Löwdin's projections, Mn's d orbitals hold 5.38 electrons, and dxy + dx²−y² − (dxz + dyz)/2 − dz² is 0.00, with z along the axis of Vzz. These counts move charge from anions to cations, so they compare only between sites with like neighbours, and to about 0.03 electron. A positive imbalance makes Vzz more positive, but uneven p orbitals, which aren't counted, often outweigh it.", "The gradient at Pd1, Pd2 and Pd3 is what is left of large parts that cancel. In our repeats of gradients over 0.3 × 10²¹ V/m² that passed our other checks, our DFT code's and VASP's sizes differed by over a quarter at 3 of 36 sites of Pd and 12 of 55 of Pt.", "At Pd1, Pd2, Pd3 and Ag, a coarser mesh of k-points may change the gradient by up to a quarter, or by 0.04 × 10²¹ V/m² where it is small.", "Where the asymmetry is near 1, Vzz's sign and axis say little."]}, "run_times": {"this_property": ["Our DFT code, r²SCAN single point with electric field gradients, 2 runs (20 atoms, spin-polarised): 2.8 min (280 k-points) and 5.3 min (616 k-points) on 16 vCPUs (Intel Xeon).", "Our DFT code, r²SCAN single point (20 atoms, 280 k-points, spin-polarised): 2.4 min on 16 vCPUs (AMD EPYC).", "Together these used 2.8 vCPU-hours."]}}